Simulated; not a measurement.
{"formula": "In2GeS4", "space_group": "Pnma", "property": "large polarons", "method": {"name": "r²SCAN, by Fröhlich's model and Feynman's solution of it, from the band masses, the Born charges and the vibrations at Γ", "program": "dft", "known_error": "In our tests on six simple semiconductors and halides, the electrons' coupling lay within 20% of the value that follows from measurements in five (listed by Devreese, arXiv:cond-mat/0004497) and was half of it in CuCl (whose measured phonon we took from memory), and holes, edges of d or f bands and compounds of Pb, Bi or Po weren't tested."}, "notes": ["Spin–orbit coupling is left out. Where an edge is made of the levels of In, other than s levels, it can change that carrier's mass severalfold, and the other values change with the mass.", "Masses are in electron masses, at the polar phonons' energy from each band edge, and α is the Fröhlich coupling. The model leaves out short-range forces, which can trap a carrier whatever its α."], "caution": "Some of these results are doubtful; see the notes after them.", "values": {"electron_frohlich_coupling": 0.702, "electron_polaron_binding_meV": 24, "electron_polaron_mass_m_e": 0.32, "hole_frohlich_coupling": 1.17, "hole_polaron_binding_meV": 40, "hole_polaron_mass_m_e": 0.93, "mean_longitudinal_polar_phonon_meV": 34}, "structure": {"cell": {"a": 12.707, "b": 3.891, "c": 12.839}, "sites": [["In", "4c", 0.0711, 0.25, 0.0955], ["In", "4c", 0.1247, 0.25, 0.6371], ["Ge", "4c", 0.3189, 0.25, 0.8662], ["S", "4c", 0.0889, 0.25, 0.4478], ["S", "4c", 0.265, 0.25, 0.1877], ["S", "4c", 0.3803, 0.25, 0.4741], ["S", "4c", 0.4673, 0.25, 0.7421]], "relaxed_in": "r²SCAN", "starting_structure": "a guess, made by putting other elements into another crystal's structure, and relaxing or resizing it with learned potentials"}, "ground_state": {"method": "r²SCAN", "program": "dft", "energy_above_hull_meV_per_atom": 43, "magnetic_order": "none"}, "notes_on_the_results": {"notes": ["ε∞ is 7.99 and ε₀ is 16.6, and 1/ε∞ − 1/ε₀, as a mean over directions, is 0.0643. The longitudinal polar modes that screen most lie between 24 and 42 meV.", "Electrons, at Γ: the conductivity mass is 0.28, and α uses ⟨√m⟩² = 0.29. Summed over the polar modes, α is 0.70, and with a mean phonon of 34 meV the length √(ħ/2mω) is 19.8 Å. The polaron is bound by 23.8 meV, and its mass is 0.32.", "Holes, at Γ: the conductivity mass is 0.73, and α uses ⟨√m⟩² = 0.80. Summed over the polar modes, α is 1.17, and with a mean phonon of 34 meV the length √(ħ/2mω) is 11.9 Å. The polaron is bound by 39.9 meV, and its mass is 0.93. With the band's anisotropy, the coupling is taken to add to the polaron's mass as α = 1.33 would in a round band. By direction and band, the masses run from about 0.44 to 2.0 or more, so one mass stands for them only roughly.", "With so narrow a calculated gap, ε∞ and a light band's mass can be far off, and the polarons' values with them.", "The remaining notes are on the crystal's structure and ground state.", "At its size, the gap in r²SCAN is typically 20 to 40% too narrow, by our tests, and can be under half the real one."]}, "run_times": {"this_property": ["r²SCAN DFPT Γ-point phonons, permittivity and Born charges with their ground state (28 atoms, 40 k-points, 176-point k-mesh for the density and further k-points of its own for the field's response): 5.3 min on 16 vCPUs (AMD EPYC).", "r²SCAN single point with band energies (28 atoms, 40 k-points, bands at 56 k-points): 28 s on 16 vCPUs (AMD EPYC).", "Together these used 92 vCPU-minutes."]}}